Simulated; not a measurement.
{"formula": "CuB2O4", "space_group": "I-42d", "property": "relaxed structure and ground state", "method": {"name": "r²SCAN+rVV10", "program": "dft", "in_general": "The crystal is relaxed with density functional theory in a plane-wave PAW code, using r²SCAN+rVV10, with spin. That is r²SCAN, a meta-GGA functional, with the nonlocal rVV10 term for dispersion forces. DFT starts from a learned potential's guess (PET-MAD or PET-OMat) where that lies near the starting structure, and from the starting structure too where the guess goes far. A few collinear magnetic orders are tried wherever a moment survives, and the relaxation keeps the starting symmetry unless such an order lowers it. All this is at 0 K, for perfectly ordered crystals, without zero-point energy, spin–orbit coupling or a Hubbard U."}, "values": {"volume_Å3_per_atom": 8.77, "density_g_per_cm3": 4.03, "formation_energy_eV_per_atom": -2.13, "cohesive_energy_eV_per_atom": 6.15, "band_gap_eV": 1.44, "least_direct_gap_eV": 1.45, "magnetic_order": "ferrimagnetic", "net_spin_moment_μB_per_formula_unit": 0.67, "largest_atomic_spin_moment_μB": 0.7}, "structure": {"cell": {"a": 11.461, "c": 5.609}, "sites": [["Cu", "4a", 0, 0, 0], ["Cu", "8d", 0.4181, 0.25, 0.125], ["B", "8d", 0.9992, 0.25, 0.125], ["B", "16e", 0.1477, 0.6849, 0.4474], ["O", "8d", 0.2528, 0.25, 0.125], ["O", "8d", 0.5835, 0.25, 0.125], ["O", "16e", 0.07, 0.6584, 0.244], ["O", "16e", 0.0737, 0.1878, 0.2985]], "relaxed_in": "r²SCAN+rVV10", "starting_structure": "a measured one from the Crystallography Open Database", "before_relaxation": {"space_group": "I-42d", "cell": {"a": 11.484, "c": 5.62}, "sites": [["Cu", "4a", 0, 0, 0], ["Cu", "8d", 0.4185, 0.25, 0.125], ["B", "8d", 0.9989, 0.25, 0.125], ["B", "16e", 0.1484, 0.6838, 0.4492], ["O", "8d", 0.2528, 0.25, 0.125], ["O", "8d", 0.5827, 0.25, 0.125], ["O", "16e", 0.0708, 0.659, 0.2481], ["O", "16e", 0.0745, 0.189, 0.2956]]}}, "measured": ["Measured at an unlisted temperature: a = 11.484 Å and c = 5.620 Å (Martinez-Ripoll et al., Acta Crystallographica B, 1971; COD 9013890). The relaxed volume is 0.6% smaller. In the measured cell, the relaxed fractional coordinates put every atom within 0.03 Å of its measured place."], "notes_on_the_results": {"notes": ["Relaxed CuB₂O₄: space group I-42d, 42 atoms in the primitive cell, 8.77 Å³ per atom, 4.03 g/cm³", "Neighbours: Cu1 has 4 O at 1.99 Å [CuO₄ square]. Cu2 has 4 O (1 at 1.89, 1 at 1.90 and 2 at 1.97 Å) [CuO₄ square]. B1 and B2 have 4 O at 1.45 to 1.48 Å. O1, O2, O3 and O4 have 2 B at 1.45 to 1.48 Å (113 to 122° apart) and 1 Cu at 1.89 to 1.99 Å. The shortest Cu–Cu distance is 3.68 Å.", "Formation energy: −2.130 eV per atom, from fcc Cu (space group Fm-3m), α-rhombohedral B (space group R-3m) and O₂ molecules.", "Magnetism: undecided, since the lowest states are too close to rank with confidence. One has opposed spins and no net moment, and the results here are for another, which is ferrimagnetic, with a net moment of 0.67 μB per formula unit (μ₀M = 0.127 T). Spins are opposed in half of the Cu1–Cu2 pairs at 3.68 Å and in none of the Cu2–Cu2 pairs at 4.49 Å. The moments within atomic spheres, whose radii are about 0.4 of each atom's shortest bond and so grow with it, are Cu1 ±0.69, Cu2 0.70, O1 0.06, O2 0.05, O3 ±0.06, O4 0.07 μB.", "This is the lowest state found from 16 collinear starts. On the structure relaxed from parallel spins, rougher runs with fewer k-points give the states these energies in meV per Cu, by the share of pairs that are opposed: this order (half of Cu1–Cu2 at 3.68 Å, none of Cu2–Cu2 at 4.49 Å and none at 4.77 Å), −4.0; half of Cu1–Cu2 at 3.68 Å, all of Cu2–Cu2 at 4.49 Å and none at 4.77 Å, −3.9; half of Cu1–Cu2 at 3.68 Å, half of Cu2–Cu2 at 4.49 Å and half at 4.77 Å, −3.8; parallel, 0; all of Cu1–Cu2 at 3.68 Å, none of Cu2–Cu2 at 4.49 Å and none at 4.77 Å, +1.4. With the full k-points, and relaxed only where that promised a gain, this state lies 4.0 meV per Cu below parallel spins. This order promised next to none, so its structure is the one to which the parallel start relaxed. The gap depends on the order: in r²SCAN+rVV10 and on the same k-points, the other state, with opposed spins and no net moment, has a gap that is 0.13 eV wider. The list leaves out further states, from −3.6 up.", "Band gap (r²SCAN+rVV10): 1.44 eV, indirect, from a point near k = (1, 0, 0.21) to the zone-boundary point k = (0.5, 0.5, 0). Both edges belong to the majority spin. The least direct gap within one spin is 1.45 eV, at a point near k = (1, 0, 0.2). Here k is in the reciprocal axes of the conventional cell."]}, "run_times": {"this_calculation": ["The learned potential PET-MAD, first guess at the structure, which DFT may not use (42 atoms): 10 s on 4 vCPUs (AMD EPYC).", "r²SCAN+rVV10 single point, 19 runs (spin-polarised): from 8 s (42 atoms, 24 k-points, light settings) to 66 s (84 atoms, 12 k-points, light settings) on 16 vCPUs, summing to 7.0 min.", "r²SCAN+rVV10 single point (42 atoms, 24 k-points, light settings): 10 s on 4 vCPUs (AMD EPYC).", "r²SCAN+rVV10 relaxation (42 atoms, 45 k-points, spin-polarised, 5 steps): 26 s on 16 vCPUs (AMD EPYC).", "r²SCAN+rVV10 single point with band energies, 2 runs (42 atoms, 160 k-points, spin-polarised): 50 s (bands at 12 k-points) and 1.8 min (bands at 37 k-points) on 16 vCPUs.", "Together these used 2.7 vCPU-hours."]}}